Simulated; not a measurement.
{"formula": "Zn3P2", "space_group": "P4_2/nmc", "property": "the gap and the moments in a hybrid functional", "method": {"name": "a hybrid functional, starting from the crystal as relaxed in r²SCAN", "program": "dft", "settings": {"hybrid": "r2SCANh"}, "run_in": "r²SCANh", "as_run": ["The DFT code calculated the crystal as relaxed in r²SCAN, with no atom moved, in r²SCANh, which has 10% exact exchange at every range, with the rest of exchange and correlation from r²SCAN."], "in_general": "Bands and any moments are made self-consistent in the hybrid from the ground state's magnetic order, with atoms held and without spin–orbit coupling. The less a crystal screens, the more exact exchange it needs. In our tests against 125 nonmagnetic solids' measured gaps, HSE06 was mostly nearer where PBE0 gave under 5 eV, which averaged 0.5 too wide. PBE0 was nearer above. Beyond 6.5 eV both fell short. The DFT code gives the levels and the moments, and our own scripts find the band edges among them."}, "notes": ["The DFT code calculated the crystal as relaxed in r²SCAN, with no atom moved, in r²SCANh, which has 10% exact exchange at every range, with the rest of exchange and correlation from r²SCAN."], "structure": {"origin_choice": 2, "cell": {"a": 8.03, "c": 11.336}, "sites": [["Zn", "8g", 0.25, 0.0335, 0.1354], ["Zn", "8g", 0.25, 0.5029, 0.3972], ["Zn", "8g", 0.25, 0.5336, 0.8568], ["P", "4c", 0.75, 0.25, 0.0029], ["P", "4d", 0.25, 0.25, 0.4957], ["P", "8f", 0.0038, 0.9962, 0.25]], "relaxed_in": "r²SCAN", "starting_structure": "a measured one from the Crystallography Open Database"}, "values": {"band_gap_by_r²SCANh_in_eV": 1.22}, "notes_on_the_results": {"notes": ["Band gap (r²SCANh): 1.22 eV, direct, at Γ. r²SCAN's own gap is 0.68 eV, and direct."]}, "run_times": {"this_calculation": ["r²SCANh single point (40 atoms, 3×3×3 k-mesh): 1.9 min on 32 vCPUs (AMD EPYC).", "r²SCANh single point with band energies (40 atoms, 3×3×3 k-mesh, bands at 3 k-points): 2.7 min on 32 vCPUs (AMD EPYC).", "Together these used 2.4 vCPU-hours."]}}